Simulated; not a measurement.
{"formula": "Mn2B3", "space_group": "Cmcm", "property": "magnetic ground state among collinear orders", "method": {"name": "r²SCAN", "program": "dft", "known_error": "On metals of V to Ni other than oxides and halides in our tests, it told rightly whether a magnet has a net moment or is an antiferromagnet in 82 of 96, made strong magnets' net moments 14% too large on average, and gave moments to 13 of 22 that have no magnetic order. Its competing phases and elements may have used one too. Put on one zero, their energies agreed within 0.13 meV per atom in nine of ten, but about one magnetic run in fifty ended in another state."}, "notes": ["The moments are spins alone, and a site's is that within a sphere whose radius is about 0.4 of its atom's shortest bond.", "A label such as Mn1 counts that element's sites, in the structure's order.", "r²SCAN can give a metal moments that are too large, or that the real one lacks, and can choose the wrong order."], "caution": "Some of these results are doubtful; see the notes after them.", "values": {"magnetic_order": "antiferromagnetic", "kind_of_order_is_decided_in_this_method": false, "net_moment_μB_per_formula_unit": 0.0, "site_moments_μB": {"Mn1": [2.79, -2.79], "Mn2": [2.54, -2.54]}, "list_of_orders": [{"order": "parallel spins", "energy_meV_per_magnetic_atom": 0}, {"order": "the ground state's order (spins opposed in half of the Mn2–Mn2 pairs at 2.65 Å, none of the Mn1–Mn2 pairs at 2.85 Å and none of the Mn1–Mn1 pairs at 2.93 Å)", "energy_meV_per_magnetic_atom": 12.7}, {"order": "spins opposed in none of the Mn2–Mn2 pairs at 2.65 Å, all of the Mn1–Mn2 pairs at 2.85 Å and none of the Mn1–Mn1 pairs at 2.93 Å", "energy_meV_per_magnetic_atom": 36}, {"order": "spins opposed in all of the Mn2–Mn2 pairs at 2.65 Å, all of the Mn1–Mn2 pairs at 2.85 Å and none of the Mn1–Mn1 pairs at 2.93 Å", "energy_meV_per_magnetic_atom": 101}]}, "structure": {"cell": {"a": 2.989, "b": 18.257, "c": 2.992}, "sites": [["Mn", "4c", 0, 0.0708, 0.25], ["Mn", "4c", 0, 0.7951, 0.25], ["B", "4c", 0, 0.3808, 0.25], ["B", "4c", 0, 0.4759, 0.25], ["B", "4c", 0, 0.6704, 0.25]], "relaxed_in": "r²SCAN", "starting_structure": "a calculated one from the Open Quantum Materials Database"}, "ground_state": {"method": "r²SCAN", "program": "dft", "energy_above_hull_meV_per_atom": 36}, "notes_on_the_results": {"notes": ["By their coarse meshes of k-points, the list's energies can be several meV off.", "The magnetic order is undecided, since the lowest states are too close to rank with confidence. One of them has a net moment of 4.6 μB per formula unit, and the values are for another. Spins are opposed in half of the Mn2–Mn2 pairs at 2.68 Å and in none of the Mn1–Mn2 pairs at 2.87 Å.", "This is the lowest state found from 24 collinear starts. The list's distances and energies, per Mn, are from rougher runs with fewer k-points, on the structure relaxed from parallel spins. With the two compared states relaxed and with the full k-points, this state lies 3.9 meV per Mn below parallel spins. The list leaves out further states, from +52 up.", "In its magnetic order, a distortion shifts atoms by up to 0.02 Å, which is averaged out in the structure that is given."]}}